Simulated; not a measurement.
{"series": "Loss of X from Co(cod)X as a radical, in the gas", "what_changes": "the ligand X", "about": "These values are gathered from the members' own records, and the series may have further members that aren't given here. A pair of members is compared in the methods that have both. The methods disagree on it if two put it in opposite orders, each by more than any stated margin, and it's otherwise too close to tell if one is within that margin. Signs are counted likewise. A percentage is null where the mean size is within the margin. Agreement between methods doesn't show that they're right.", "quantities": [{"quantity": "the reaction's enthalpy at 298 K, in kJ/mol", "methods_and_checks": ["Single points, in Gaussian bases, on PBE0-D3(BJ) structures, with shared vibrational and spin–orbit terms. CCSD(T) is in a triple-zeta basis, with MP2's correction to quadruple zeta. A member may never have been made. The check that follows covers only the members that are marked as within it. On 30 measured transition metals' bond enthalpies (nearly all to F, Cl or methyl, and none of them to Zr or Hf), ωB97M-V is off by a mean of 18 kJ/mol (4.8%), and passes the marks that were set beforehand."], "members": [{"member": "CoCp(cod) (X = Cp)", "note": "ωB97M-V's reaction energy is 53 kJ/mol below CCSD(T)'s 456 (both electronic), so the main value is unsure. In ωB97M-V, Co(cod) is a mixture of spins (⟨S²⟩ is 1.05, against 0.75 for a pure doublet), and its energy isn't corrected for that. The DFT code warned of Co(cod) in CCSD(T) (reference not lowest), so that method's value is less sure. Its own record has more doubts.", "ωB97M-V": 381.8, "PBE0-D3(BJ)": 365.8, "r²SCAN-D4": 395.7, "ωB97M(2)": 523.1, "CCSD(T)": 434.6}, {"member": "Co(MeCp)(cod) (X = MeCp, methylcyclopentadienyl)", "note": "ωB97M-V's reaction energy is 57 kJ/mol below CCSD(T)'s 454 (both electronic), so the main value is unsure. In ωB97M-V, Co(cod) is a mixture of spins (⟨S²⟩ is 1.05, against 0.75 for a pure doublet), and its energy isn't corrected for that. The DFT code warned of Co(cod) in CCSD(T) (reference not lowest), so that method's value is less sure. Its own record has more doubts.", "ωB97M-V": 376.4, "PBE0-D3(BJ)": 358.8, "r²SCAN-D4": 388.9, "ωB97M(2)": 522.4, "CCSD(T)": 433.7}, {"member": "Co(acac)(cod) (X = acac, acetylacetonato)", "note": "The reaction energy by ωB97M(2) lies 39 kJ/mol outside the range of ωB97M-V, PBE0-D3(BJ) and r²SCAN-D4. Either side may be wrong, as where one determinant describes a species badly. The methods disagree on the spin of Co(acac)(cod): the singlet is lower in r²SCAN-D4 and ωB97M(2). Every value is for the triplet. In ωB97M-V, Co(cod) is a mixture of spins (⟨S²⟩ is 1.05, against 0.75 for a pure doublet), and its energy isn't corrected for that.", "ωB97M-V": 425.8, "PBE0-D3(BJ)": 412.3, "r²SCAN-D4": 411.8, "ωB97M(2)": 372.5}], "agreement": {"margin": 4.0, "all methods": {"on_each_member's_sign": {"agree": 3, "disagree": 0}, "on_each_pair's_order": {"agree": 0, "disagree": 2, "too_close_to_tell": 1}}, "PBE0-D3(BJ) against ωB97M-V": {"on_each_member's_sign": {"agree": 3, "disagree": 0}, "on_each_pair's_order": {"agree": 3, "disagree": 0}, "mean_difference": -15.7, "mean_absolute_difference_as_percent_of_the_mean_size": 4.0, "mean_absolute_difference_in_changes_between_members_as_percent_of_their_mean_size": 8.3}, "r²SCAN-D4 against ωB97M-V": {"on_each_member's_sign": {"agree": 3, "disagree": 0}, "on_each_pair's_order": {"agree": 3, "disagree": 0}, "mean_difference": 4.13, "mean_absolute_difference_as_percent_of_the_mean_size": 3.4, "mean_absolute_difference_in_changes_between_members_as_percent_of_their_mean_size": 56.5}, "ωB97M(2) against ωB97M-V": {"on_each_member's_sign": {"agree": 3, "disagree": 0}, "on_each_pair's_order": {"agree": 0, "disagree": 2, "too_close_to_tell": 1}, "mean_difference": 78.0, "mean_absolute_difference_as_percent_of_the_mean_size": 28.8, "mean_absolute_difference_in_changes_between_members_as_percent_of_their_mean_size": 403.4}, "CCSD(T) against ωB97M-V": {"on_each_member's_sign": {"agree": 2, "disagree": 0}, "on_each_pair's_order": {"agree": 0, "disagree": 0, "too_close_to_tell": 1}, "mean_difference": 55.1, "mean_absolute_difference_as_percent_of_the_mean_size": 14.5, "mean_absolute_difference_in_changes_between_members_as_percent_of_their_mean_size": 83.3}}}]}